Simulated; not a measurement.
{"material": "amorphous SiO₂/largely crystalline HfO₂ with an oxide layer of 75% Mo and 25% Ti", "family": "dipole layers between amorphous silica and largely crystalline hafnia", "design": {"dopant": "Mo", "codopant": "Ti", "share": 25}, "added_cations_1e14_per_cm2": {"Mo": 5.44, "Ti": 1.81}, "method": "Learned potentials made this structure. NEP89 quenched the two films, and PET-MAD relaxed them, and then, with every mass set to 25 u, melted the middle of the stack at 5000 K, held it at 3200 K for 4.5 ps, cooled it to 1400 K in 9 ps and then to 100 K, and relaxed it. r²SCAN at 500 eV (PAW, Γ point, dipole correction) then relaxed it for up to 12 steps, towards 0.12 eV/Å. Atoms tagged 0 stayed where the potentials put them, and those tagged 2 moved as one body. The undoped stacks' and crystalline oxides' values were calculated beforehand in the DFT code, with the same PAW files. A threshold shift is the vacuum step of a blank, which is the same stack with a layer of HfO₂, less this stack's.", "check_against_measurements": "This method missed its check: for six elements, differences between mean shifts were 0.32 V off, where 0.25 was allowed and predicting no change gives 0.44. That supports a large change's direction, and not its size. The other quantities are unchecked. No measured shift was compared for Mo. Measured with Ti alone, in other stacks: about +0.25 V for 1 nm of its oxide (Maeng et al., Applied Physics Letters 96, 082905, 2010).", "limits": "There is no silicon channel, gate metal or fixed charge, and the layer was put at the interface by hand. The potentials have no explicit long-range electrostatics. PET-MAD's energies favour large dipoles more than r²SCAN's do, so it probably exaggerates differences between layers. The slab's free faces can set its gap. The melt's height is fixed by an assumed volume for each oxide, which the added thickness mostly repeats.", "note": "This is one small glass. Its step scatters from glass to glass by 0.6 to 1.2 V, depending on the layer, so only the mean of many is a prediction. A state's shares are as the DFT code divides it among the atoms, and another division would give other shares.", "zero_of_the_shifts": "The blank only adds HfO₂ to HfO₂, which should shift nothing, yet its vacuum step lies 0.26 ± 0.05 V from that of the stack with no layer, for an unknown cause. So the zero of these shifts is unsure by about that much, and those from the blank were mostly more negative than the measured ones.", "threshold_shift_of_all_cells_V": {"mean": -0.298, "standard_error": 0.073, "cells": 119, "mean_from_the_stack_with_no_layer": -0.015}, "r2SCAN": {"vacuum_step_hafnia_less_silica_eV": -0.106, "slab_gap_eV": 1.172, "highest_filled_state_shares": {"Si": 0.0, "O": 0.95, "Hf": 0.05, "Mo": 0.0, "Ti": 0.0}, "lowest_empty_state_shares": {"Si": 0.03, "O": 0.39, "Hf": 0.0, "Mo": 0.57, "Ti": 0.0}, "threshold_shift_V": -1.52, "largest_force_left_eV_per_angstrom": 0.422, "dopants": {"Mo": {"effective_coordination_number": 4.08, "oxygen_bond_angstrom": 1.796, "share_of_its_oxygens_on_Si": 0.21, "share_of_its_oxygens_on_Hf": 0.42}, "Ti": {"effective_coordination_number": 4.93, "oxygen_bond_angstrom": 1.898, "share_of_its_oxygens_on_Si": 0.0, "share_of_its_oxygens_on_Hf": 0.73}}, "Si_O_Si_bridges": 44, "oxygens_on_one_Si": 9, "O_O_bonds": 0}, "structure_from_the_learned_potentials": {"cell_angstrom": [10.5, 10.5, 30.0], "elements": "Si Si O O Si O O Si O Si Si Si O O O O Si Si O O O O Si O O O O O Si O Si O O O O O Si O Si O Si O O O O O O O O O Si O Si Si Si Si O Si O O O O O Si Si O O O O O O Si O O O O O O Hf O O O O O Hf O O Hf O Hf O O Hf O O O Hf Hf O Hf Hf O O Hf O O O O Hf Hf O Hf Hf Hf O O O O Hf O O O O O O O Hf O Hf Hf O O Hf O O O O Hf Hf Hf O Hf O O O O O O Mo O O Mo O O O O Mo Mo Mo Ti Ti O O O O O O Mo O O O O O O", "tags": "100111101110010111010010101001011010100111000111111010001110000100111010112212212112222221111121121222211212222121211112221111112122212121211122111111111111111111111111111111", "positions_angstrom": [[7.279, 4.165, 11.912], [10.06, 7.42, 6.127], [2.42, 7.739, 7.266], [3.734, 8.172, 9.608], [8.709, 7.806, 17.423], [0.574, 3.532, 9.187], [6.103, 5.835, 9.733], [6.4, 3.985, 6.674], [5.624, 10.407, 10.428], [2.24, 1.706, 11.763], [8.696, 1.768, 11.915], [7.18, 6.887, 5.821], [9.618, 8.591, 7.179], [1.191, 8.449, 17.395], [2.889, 2.609, 8.19], [0.645, 9.345, 9.575], [0.511, 3.662, 10.788], [7.43, 4.97, 9.294], [6.654, 5.325, 5.731], [0.135, 5.154, 11.229], [2.307, 5.9, 5.47], [6.117, 7.909, 5.09], [4.992, 5.21, 10.767], [0.992, 3.598, 6.664], [4.153, 4.184, 9.845], [8.722, 7.001, 5.261], [9.628, 7.645, 11.028], [6.251, 1.048, 8.238], [8.091, 9.01, 7.544], [6.337, 2.552, 14.986], [3.432, 8.661, 8.116], [2.103, 0.798, 10.421], [9.254, 0.744, 13.028], [0.709, 1.144, 8.111], [7.458, 3.732, 10.344], [4.889, 4.062, 7.243], [9.31, 6.072, 11.049], [2.571, 5.163, 7.944], [4.986, 8.916, 5.715], [1.734, 7.546, 11.185], [1.533, 0.097, 9.052], [0.484, 9.546, 12.187], [0.806, 8.001, 5.223], [0.138, 6.085, 6.888], [6.625, 2.439, 6.092], [1.386, 1.254, 13.03], [7.882, 1.054, 10.671], [8.177, 5.518, 12.104], [9.959, 2.542, 11.279], [8.744, 5.853, 9.531], [3.305, 7.681, 11.068], [2.778, 10.134, 8.108], [0.457, 8.53, 10.986], [1.266, 2.675, 7.999], [3.678, 4.028, 8.31], [6.469, 0.862, 6.613], [4.055, 6.334, 11.431], [0.238, 0.13, 13.336], [7.749, 2.841, 12.688], [7.447, 4.266, 7.873], [7.717, 10.283, 6.557], [4.834, 8.659, 7.322], [3.55, 8.438, 5.029], [6.978, 0.346, 9.542], [1.484, 5.181, 6.718], [7.299, 7.582, 7.307], [1.954, 3.248, 11.428], [7.791, 9.541, 9.046], [10.12, 7.041, 13.67], [5.354, 0.035, 5.688], [3.859, 8.873, 12.121], [2.321, 7.546, 5.651], [10.359, 4.15, 17.774], [7.838, 3.437, 16.811], [3.594, 4.427, 24.92], [6.04, 7.921, 24.968], [10.267, 0.992, 21.214], [6.359, 6.169, 23.156], [7.476, 0.921, 23.436], [0.688, 6.219, 19.865], [3.638, 6.166, 22.96], [1.848, 6.893, 15.426], [2.473, 9.885, 19.475], [8.893, 9.669, 22.959], [7.477, 4.42, 23.442], [8.847, 7.921, 24.917], [3.593, 0.922, 24.911], [2.228, 7.918, 23.438], [6.034, 0.917, 24.961], [1.291, 4.432, 19.319], [3.734, 8.994, 16.854], [7.71, 0.848, 21.306], [9.063, 9.666, 20.797], [7.776, 6.012, 19.522], [8.841, 0.923, 24.912], [9.442, 7.738, 18.906], [1.1, 8.178, 19.522], [10.141, 6.169, 24.545], [7.81, 7.895, 21.264], [2.228, 4.42, 23.442], [4.893, 9.667, 24.539], [6.358, 2.671, 23.154], [1.113, 9.67, 23.158], [6.594, 7.795, 19.504], [1.785, 2.438, 19.493], [6.038, 4.416, 24.971], [10.12, 4.153, 20.517], [8.887, 2.674, 22.96], [4.89, 6.168, 24.547], [2.224, 0.921, 23.44], [3.638, 2.677, 22.961], [9.317, 6.292, 20.798], [7.479, 7.919, 23.441], [6.427, 4.562, 19.758], [1.109, 6.168, 23.15], [9.04, 9.246, 16.751], [9.406, 6.653, 16.46], [7.543, 9.686, 19.447], [8.836, 2.656, 20.889], [8.845, 4.427, 24.917], [3.641, 9.667, 22.955], [1.108, 2.67, 23.15], [2.482, 0.934, 21.38], [2.513, 7.923, 21.255], [2.39, 4.446, 21.274], [4.276, 6.177, 16.538], [3.644, 2.723, 20.756], [0.112, 4.598, 14.795], [10.14, 9.668, 24.547], [3.781, 6.238, 20.694], [0.79, 7.917, 24.967], [0.784, 0.921, 24.969], [4.89, 2.67, 24.546], [4.982, 4.284, 21.106], [0.788, 4.417, 24.968], [7.761, 4.4, 21.396], [3.597, 7.92, 24.91], [3.91, 9.64, 20.888], [10.139, 2.67, 24.544], [0.232, 10.143, 16.714], [4.963, 0.976, 21.044], [6.379, 0.804, 19.589], [6.364, 9.668, 23.148], [8.887, 6.171, 22.959], [2.849, 7.084, 18.832], [7.138, 2.693, 19.64], [2.098, 0.644, 17.292], [5.015, 9.722, 18.998], [4.821, 10.423, 12.043], [2.045, 4.968, 17.291], [5.265, 6.2, 19.3], [5.909, 2.439, 16.598], [5.98, 10.437, 13.23], [10.355, 8.152, 21.2], [0.015, 10.039, 19.172], [6.812, 1.183, 17.485], [0.132, 6.274, 15.099], [3.774, 0.188, 17.635], [3.802, 4.648, 17.25], [2.745, 7.471, 16.999], [1.141, 0.834, 20.033], [0.492, 10.017, 14.775], [4.369, 1.657, 18.709], [3.833, 1.446, 12.223], [9.407, 1.908, 18.924], [5.7, 4.506, 12.054], [10.115, 1.61, 16.282], [9.358, 2.782, 17.377], [5.654, 3.979, 17.793], [5.037, 7.963, 20.98], [4.644, 0.867, 16.235], [7.122, 7.669, 17.575], [3.448, 4.344, 19.144], [3.984, 3.29, 16.129]]}, "structure_after_r2SCAN": {"cell_angstrom": [10.5, 10.5, 30.0], "elements": "Si Si O O Si O O Si O Si Si Si O O O O Si Si O O O O Si O O O O O Si O Si O O O O O Si O Si O Si O O O O O O O O O Si O Si Si Si Si O Si O O O O O Si Si O O O O O O Si O O O O O O Hf O O O O O Hf O O Hf O Hf O O Hf O O O Hf Hf O Hf Hf O O Hf O O O O Hf Hf O Hf Hf Hf O O O O Hf O O O O O O O Hf O Hf Hf O O Hf O O O O Hf Hf Hf O Hf O O O O O O Mo O O Mo O O O O Mo Mo Mo Ti Ti O O O O O O Mo O O O O O O", "tags": "100111101110010111010010101001011010100111000111111010001110000100111010112212212112222221111121121222211212222121211112221111112122212121211122111111111111111111111111111111", "positions_angstrom": [[7.122, 3.961, 11.915], [10.06, 7.42, 6.127], [2.42, 7.739, 7.266], [3.761, 8.142, 9.589], [8.052, 7.747, 17.044], [0.602, 3.512, 9.22], [6.107, 5.755, 9.789], [6.4, 3.985, 6.674], [5.555, 10.336, 10.412], [2.183, 1.607, 11.799], [8.641, 1.662, 11.868], [7.18, 6.887, 5.821], [9.618, 8.591, 7.179], [0.506, 8.308, 17.129], [2.889, 2.609, 8.19], [0.614, 9.349, 9.511], [0.461, 3.604, 10.827], [7.43, 4.845, 9.374], [6.654, 5.325, 5.731], [0.115, 5.05, 11.39], [2.307, 5.9, 5.47], [6.117, 7.909, 5.09], [4.96, 5.152, 10.789], [0.992, 3.598, 6.664], [4.097, 4.169, 9.848], [8.722, 7.001, 5.261], [9.562, 7.574, 10.757], [6.251, 1.048, 8.238], [8.091, 9.01, 7.544], [5.624, 2.502, 14.686], [3.432, 8.661, 8.116], [2.117, 0.741, 10.421], [9.184, 0.541, 12.875], [0.709, 1.144, 8.111], [7.25, 3.534, 10.332], [4.889, 4.062, 7.243], [9.284, 6.021, 11.335], [2.571, 5.163, 7.944], [4.986, 8.916, 5.715], [1.684, 7.421, 10.984], [1.526, 0.091, 9.043], [0.49, 9.33, 12.14], [0.806, 8.001, 5.223], [0.138, 6.085, 6.888], [6.625, 2.439, 6.092], [1.291, 1.061, 13.002], [7.834, 0.976, 10.625], [7.995, 5.293, 12.132], [9.882, 2.467, 11.239], [8.777, 5.578, 9.748], [3.254, 7.62, 11.017], [2.778, 10.134, 8.108], [0.399, 8.42, 10.844], [1.266, 2.675, 7.999], [3.678, 4.028, 8.31], [6.469, 0.862, 6.613], [4.046, 6.313, 11.429], [0.144, -0.073, 13.249], [7.642, 2.646, 12.689], [7.447, 4.266, 7.873], [7.717, 10.283, 6.557], [4.834, 8.659, 7.322], [3.55, 8.438, 5.029], [6.909, 0.286, 9.534], [1.484, 5.181, 6.718], [7.299, 7.582, 7.307], [1.888, 3.146, 11.495], [7.737, 9.497, 9.035], [9.663, 6.731, 13.05], [5.354, 0.035, 5.688], [3.718, 8.826, 12.096], [2.321, 7.546, 5.651], [9.814, 4.043, 17.393], [7.23, 3.382, 16.462], [2.9, 4.404, 24.611], [5.345, 7.898, 24.659], [9.586, 0.967, 20.868], [5.665, 6.146, 22.847], [6.782, 0.899, 23.127], [0.012, 6.182, 19.605], [2.944, 6.143, 22.651], [1.147, 6.825, 15.052], [1.818, 9.826, 19.174], [8.199, 9.646, 22.65], [6.782, 4.398, 23.133], [8.153, 7.899, 24.608], [2.899, 0.899, 24.602], [1.533, 7.896, 23.129], [5.34, 0.894, 24.652], [0.635, 4.427, 18.998], [2.993, 8.927, 16.621], [7.029, 0.826, 20.988], [8.363, 9.654, 20.502], [7.087, 5.975, 19.198], [8.146, 0.901, 24.603], [8.79, 7.63, 18.507], [0.424, 8.121, 19.255], [9.447, 6.146, 24.236], [7.126, 7.862, 20.925], [1.533, 4.398, 23.133], [4.198, 9.644, 24.23], [5.664, 2.649, 22.845], [0.419, 9.647, 22.849], [5.922, 7.76, 19.157], [1.086, 2.42, 19.227], [5.344, 4.394, 24.662], [9.42, 4.116, 20.141], [8.192, 2.652, 22.651], [4.196, 6.145, 24.238], [1.53, 0.898, 23.131], [2.943, 2.654, 22.652], [8.614, 6.247, 20.49], [6.785, 7.896, 23.132], [5.753, 4.523, 19.44], [0.414, 6.146, 22.842], [8.389, 9.179, 16.364], [8.735, 6.649, 15.951], [6.872, 9.655, 19.123], [8.159, 2.634, 20.572], [8.151, 4.404, 24.608], [2.946, 9.644, 22.646], [0.413, 2.647, 22.841], [1.8, 0.895, 21.062], [1.832, 7.899, 20.968], [1.715, 4.428, 20.947], [3.658, 6.181, 16.226], [2.96, 2.685, 20.457], [-0.47, 4.494, 14.618], [9.446, 9.646, 24.238], [3.131, 6.214, 20.433], [0.095, 7.894, 24.658], [0.089, 0.898, 24.66], [4.195, 2.647, 24.237], [4.299, 4.251, 20.779], [0.094, 4.394, 24.659], [7.082, 4.382, 21.074], [2.902, 7.897, 24.601], [3.242, 9.588, 20.606], [9.444, 2.647, 24.235], [-0.43, 10.081, 16.533], [4.292, 0.923, 20.764], [5.687, 0.776, 19.298], [5.669, 9.645, 22.839], [8.192, 6.149, 22.65], [2.218, 7.07, 18.603], [6.456, 2.656, 19.33], [1.393, 0.624, 17.104], [4.351, 9.668, 18.7], [4.735, 10.336, 12.026], [1.438, 5.233, 17.056], [4.579, 6.147, 18.978], [5.146, 2.343, 16.28], [5.887, 10.315, 13.212], [9.644, 8.135, 20.874], [-0.661, 9.983, 18.845], [6.107, 1.153, 17.173], [-0.485, 6.178, 14.698], [3.068, 0.097, 17.381], [3.192, 4.648, 16.958], [2.029, 7.322, 16.773], [0.483, 0.799, 19.714], [0.23, 9.818, 14.7], [3.7, 1.603, 18.432], [3.769, 1.353, 12.292], [8.694, 1.876, 18.563], [5.553, 4.344, 12.069], [9.425, 1.472, 15.919], [8.738, 2.715, 16.999], [5.007, 3.926, 17.44], [4.375, 7.915, 20.681], [3.919, 0.808, 15.948], [6.466, 7.602, 17.223], [2.779, 4.221, 18.791], [3.245, 3.3, 15.822]]}, "run_times": ["melt and quench of 2 cells with the learned potential PET-MAD, 64 runs (174 atoms): 2,381 to 6,620 s each on 4 vCPUs (AMD EPYC, Intel Xeon).", "r²SCAN relaxation, 127 runs (174 atoms): 99 to 1,526 s each on 16 vCPUs (AMD EPYC, Intel Xeon).", "HSE06 single point, 4 runs (174 atoms): 614 to 946 s each on 16 vCPUs (AMD EPYC, Intel Xeon)."]}